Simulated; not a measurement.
{"formula": "Y2Ni7Al12", "space_group": "P-6", "property": "relaxed structure and formation energy", "method": {"name": "r²SCAN", "program": "dft", "known_error": "On alloys and other crystals with few anions or none in our tests, it missed measured formation enthalpies by 0.05 eV per atom and volumes by 1.5% on average. Its competing phases and elements may have used any of our builds. Put on one zero, their energies agreed within 0.13 meV per atom in nine of ten, but about one magnetic run in fifty ended in another state."}, "notes": ["A learned potential took the relaxation's first steps, and DFT finished it. No distortion of lower symmetry was looked for, except any that an order of spins or orbitals brings, so the crystal may be unstable against one.", "The hull is built from a list of measured and predicted phases of these elements, in the same method. Most of those were relaxed by a learned potential and then loosely by DFT, which in a few left the potential's cell as it was.", "In our tests the cohesive energies of 22 transition metals missed by 0.4 eV per atom on average, and a compound carries its elements' errors in proportion.", "The states at the Fermi level are averaged over about 0.1 eV.", "A label such as Y1 counts that element's sites, in the structure's order.", "The formation energy is relative to hcp Y (ferromagnetic in r²SCAN, unlike the real metal; the moments lower that metal by about 40 meV per Y atom), ferromagnetic fcc Ni and fcc Al.", "Our list of phases has no other structure of this formula, so none was compared."], "structure": {"cell": {"a": 9.432, "c": 4.015}, "sites": [["Y", "1a", 0, 0, 0], ["Y", "1d", "1/3", "2/3", 0.5], ["Ni", "1e", "2/3", "1/3", 0], ["Ni", "3j", 0.0151, 0.4578, 0], ["Ni", "3k", 0.2496, 0.2427, 0.5], ["Al", "3j", 0.1512, 0.7627, 0], ["Al", "3j", 0.3787, 0.2072, 0], ["Al", "3k", 0.017, 0.2778, 0.5], ["Al", "3k", 0.5474, 0.4161, 0.5]], "relaxed_in": "r²SCAN", "before_relaxation": {"source": "a guess, made by putting other elements into a known structure and scaling its cell", "space_group": "P-6", "cell": {"a": 9.566, "c": 4.069}, "sites": [["Y", "1a", 0, 0, 0], ["Y", "1d", "1/3", "2/3", 0.5], ["Ni", "1e", "2/3", "1/3", 0], ["Ni", "3j", 0.0161, 0.4512, 0], ["Ni", "3k", 0.2521, 0.2431, 0.5], ["Al", "3j", 0.1442, 0.7573, 0], ["Al", "3j", 0.3814, 0.2078, 0], ["Al", "3k", 0.0187, 0.2794, 0.5], ["Al", "3k", 0.5462, 0.4186, 0.5]]}}, "values": {"formation_energy_eV_per_atom": -0.605, "energy_above_hull_meV_per_atom": 45, "cohesive_energy_eV_per_atom": 4.6, "band_gap_eV": 0.0, "states_at_fermi_level_per_eV_per_atom": 0.26, "unenhanced_sommerfeld_coefficient_mJ_per_K2_per_mol_of_atoms": 0.62, "density_g_per_cm3": 4.9, "volume_Å3_per_atom": 14.73, "magnetic_order": "none", "dimensions_of_bonding": 3, "is_polar": false, "nearest_neighbours_Å": {"Ni–Al": 2.36, "Y–Al": 3.06, "Y–Ni": 3.07}, "neighbours": {"Y1": "6 Ni at 3.07 Å and 12 Al (3 at 3.10, 3 at 3.20 and 6 at 3.24 Å)", "Y2": "9 Al (6 at 3.06 and 3 at 3.38 Å) and 6 Ni at 3.32 Å", "Ni1": "9 Al (3 at 2.36 and 6 at 2.60 Å) and 3 Ni at 2.88 Å [distorted anticuboctahedron]", "Ni2": "8 Al at 2.42 to 2.86 Å, 1 Ni at 2.88 Å and 2 Y at 3.32 Å", "Ni3": "7 Al at 2.38 to 2.50 Å and 2 Y at 3.07 Å", "Al1": "4 Ni (2 at 2.47, 1 at 2.49 and 1 at 2.50 Å), 3 Al (1 at 2.64 and 2 at 2.70 Å) and 3 Y (2 at 3.06 and 1 at 3.20 Å)", "Al2": "5 Ni (1 at 2.36, 3 at 2.46 and 1 at 2.86 Å), 5 Al (1 at 2.64, 2 at 2.70 and 2 at 2.72 Å) and 1 Y at 3.10 Å", "Al3": "4 Ni (1 at 2.38, 1 at 2.50 and 2 at 2.64 Å), 5 Al (1 at 2.64, 2 at 2.70 and 2 at 2.72 Å) and 3 Y (2 at 3.24 and 1 at 3.38 Å)", "Al4": "5 Ni (2 at 2.42, 1 at 2.44 and 2 at 2.60 Å) and 5 Al (1 at 2.64, 2 at 2.70 and 2 at 2.87 Å)"}, "lowest_mixture_of_other_formulas": [{"formula": "Ni2Al3", "space_group": "P-3m1", "share_of_atoms": 0.476, "formation_energy_eV_per_atom": -0.64, "structure_is_from": "the Materials Project"}, {"formula": "YNi2Al3", "space_group": "P6/mmm", "share_of_atoms": 0.286, "formation_energy_eV_per_atom": -0.686, "structure_is_from": "the Materials Project"}, {"formula": "YNiAl3", "space_group": "Pnma", "share_of_atoms": 0.238, "formation_energy_eV_per_atom": -0.63, "structure_is_from": "the Materials Project"}], "energy_above_that_mixture_meV_per_atom": 45}, "notes_on_the_results": {"notes": ["No lower state came from starting with parallel or opposed spins."]}, "run_times": {"relaxation_and_ground_state": ["The learned potential PET-OMat, first guess at the structure, which DFT may not use (21 atoms): 14 s on 4 vCPUs (AMD EPYC).", "r²SCAN single point, 3 runs (21 atoms): from 17 s (144 k-points, light settings) to 25 s (160 k-points, light settings) on 4 vCPUs, summing to 65 s.", "r²SCAN single point, 9 runs: from 10 s (21 atoms, 144 k-points, spin-polarised, light settings) to 2.4 min (42 atoms, 80 k-points, spin-polarised, light settings) on 16 vCPUs, summing to 5.4 min.", "r²SCAN relaxation, 2 runs (21 atoms): 15 s (144 k-points, 6 steps) and 36 s (324 k-points, 4 steps) on 16 vCPUs.", "r²SCAN single point with band energies (21 atoms, 250 k-points, bands at 109 k-points): 42 s on 16 vCPUs (Intel Xeon).", "Together these used 1.9 vCPU-hours."]}}